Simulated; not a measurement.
{"title": "HF replacing CH₃ on (*Si)₃Si(CH₃), on Si(111), with one CH₃ on each top Si atom", "sort": "exchange of an end group", "process": "chemical etching, by neutral molecules or atoms in a vacuum, with no ions, light or solvent", "equation": "(*Si)₃Si(CH₃) + HF(g) → (*Si)₃SiF + CH₄(g)", "notation": "A star marks an atom that is bound to the rest of the solid, a dot a dangling bond, and (g) one molecule or atom in the gas.", "surface": "Si(111), with one CH₃ on each top Si atom.", "molecules": ["HF, hydrogen fluoride"], "series": [{"series": "A molecule breaks one of a surface atom's bonds (the proton's relay: none; the surface: Si(111), with one CH₃ on each top Si atom; the site: 1; the bond: to CH₃; the atom's end groups: (CH₃); the atom's bonds to the solid: 3)", "what_changes": "the etchant", "here": "HF"}, {"series": "A molecule breaks one of a surface atom's bonds (the etchant: HF; the surface: Si(111), with one CH₃ on each top Si atom; the site: 1; the bond: to CH₃; the atom's end groups: (CH₃); the atom's bonds to the solid: 3)", "what_changes": "the proton's relay", "here": "none"}, {"series": "A molecule breaks one of a surface atom's bonds (the etchant: HF; the proton's relay: none; the atom's end groups: (CH₃); the atom's bonds to the solid: 3; the kind of bond: an end group's)", "what_changes": "the surface and its site", "here": "Si(111), with one CH₃ on each top Si atom; site 1; (*Si)₃Si(CH₃); bond to CH₃"}], "method": {"slab": "The slab was cut from the bulk crystal, with 3 bilayers and an H-capped back. The lowest bilayer and its H are held. For this record DFT relaxed all but the 27 held atoms of the slab's 99 (Si₅₄C₉H₃₆), in a periodic cell of 11.53 by 11.53 Å at 120° (1.15 nm²) that is 27.5 Å high. The cell's sides and the held atoms' places were set beforehand, with our DFT code, another plane-wave PAW code.", "dft": "Plane-wave PAW DFT in VASP 6.6.1, with a cutoff of 500 eV, a 2×2 mesh of k-points shifted from Γ by 0.5 and 0.5 of a step, Gaussian smearing of 0.01 eV and a dipole correction. Each gas is one molecule in a box, at the same cutoff. The PAW datasets are VASP's C_GW_new, F_GW_new, H_GW and Si, whose projectors are applied in real space on slabs. Structures were converged on r²SCAN+rVV10's own forces, to 0.03 eV/Å unless a doubt says otherwise, by our optimiser, in which a learned potential only chooses the next point. Each energy is then a single point from a fresh start, with its total moment held at a whole number. Where a closed shell on a slab had orbitals that polarise easily, or a narrow gap, a start with opposed moments was tried too, and a triplet if that won, if the gap was narrow or, in r²SCAN+rVV10, if one atom had filled and empty levels close together. A molecule with a small gap was tried at other total moments. Other methods began from r²SCAN+rVV10's moments, and on a slab kept an open shell's total. The lowest state is given, and that search can miss a lower one. The values in HSE06-D3(BJ), rev-vdW-DF2 and RPBE are such single points on r²SCAN+rVV10's structures, and not those methods' own minima or saddles. RPBE has no dispersion term, so can put a state that dispersion binds, as it does a large adsorbed molecule, far too high. Short launches in RPBE start each run, seed its spins, and print the charges of r²SCAN+rVV10's orbitals, which they then hold still. Their energies and forces, of which VASP can warn, aren't used. HSE06's exact exchange is on VASP's coarser grid (PRECFOCK = Fast), which by an estimate puts about 1% of such cases off by 0.02 to 0.05 eV, or over 10% of a small value.", "search": "Paths were searched with the potential PET-MAD (PET-MAD-S 1.6, learned from r²SCAN without spin), with D3(BJ) added. From 1 choice of reacting atoms it relaxed 112 poses with the bonds half made, tried to climb from 16 of them to saddles, and drove the bonds from 10 other starts, and found 26 paths, repeats included. 6 of the lowest paths were then tried in DFT. The record gives one that runs downhill from the gas if there is one, and otherwise the lowest, preferring those without side reactions. Each saddle has a negative curvature in DFT, and was followed down on both sides. A lower path, or another reaction altogether, may exist. Any barrier between the gas and the path's start wasn't searched for in DFT. Beside those counts, a second search from 36 new starts, with another learned potential, offered DFT two further paths. The path that is given came from it. The lowest product was also sought by a second search, from new starts.", "clusters": "A value “on a cluster” is the slab's in HSE06-D3(BJ), plus the named method's less HSE06-D3(BJ)'s on CH13FSi4, which is cut from each structure around the reacting atoms, with H on its 9 cut bonds. A gas is its own cluster. Those runs are PySCF's, all-electron and scalar-relativistic (X2C), with density fitting and no counterpoise correction. The functionals are in x2c-TZVPPall with added diffuse functions, and the VV10 and rVV10 terms are evaluated on densities that were converged without them. CCSD(T) is on restricted Hartree–Fock orbitals in x2c-TZVPPall, with a frozen core, and without the empty natural orbitals that MP2 and HSE06 hardly fill. MP2 adds those orbitals and the step to x2c-QZVPPall with diffuse functions, without extrapolating. Whatever the cluster leaves out, such as most of a molecule's binding by dispersion, stays the hybrid's. As a test of the cut, the change from r²SCAN+rVV10 to HSE06-D3(BJ) in the barrier differs by 0.04 eV between cluster and slab, or 2% of that value. In six steps of deposition, ωB97M-V's values on a cluster lay a mean 0.07 eV (6%) from its values on the whole slab in our DFT code, mostly binding more, and 0.19 eV (25%) for one adsorption.", "zero_point_terms": "They are harmonic, from the vibrations of 10 atoms at and around the reacting bonds, with all the others held. DFT's are from central differences of 0.03 Å, which soften the turning of an X–H, so that a free H₂'s or HF's reads up to about 200i cm⁻¹. "}, "known_errors": ["Where 17 saddles from the same search were set against experiments, mostly for small molecules on silicon and metals, r²SCAN+rVV10's energy from the gas was off by 0.38 eV on average (70% of their mean size), and too low in 16. Against seven measured activation energies of eliminations from silanes, halodisilanes and germanes in the gas, r²SCAN+rVV10 with zero-point terms was off by 0.18 eV on average (8%), and missed our mark on the changes between like reactions (0.28 eV off, or about 100% of their mean size). On those molecules ωB97M-V (7%) and CCSD(T) (5%) met our marks. The highest step of one atom's removal didn't predict the measured activation energies of eight whole etches of Si and SiO₂, and missed our mark. Three of those, all by halogens or their atoms, had a stage for which no path to a stable product was found, and the other five were off by 0.8 eV on average (about 80%). These checks, and any counts of repeated searches, are from calculations in our DFT code, another code. The quickest 26 of 28 steps that were searched afresh in both codes had the same sort of outcome, though in one a search found only a part of the path. Their r²SCAN+rVV10 barriers and other energies differed by a mean 0.018 eV (under 2%), and by at most 0.05 eV but for two reaction energies (0.13 and 0.28 eV), whose searches probably found different products. The other 2 weren't compared.", "In a random 44 steps with a whole barrier, a harder search from another seed moved that by a mean 0.04 eV (3%), and lowered no highest saddle by over 0.05 eV, but in two it found only a barrier 0.3 or 0.5 eV (5 or 48%) higher. Of eight with a partial or stray path, it lowered one by 1.05 eV (75% of those barriers' mean). Of 11 with no barrier, it gave a saddle in one. ", "Energies are electronic ones, extrapolated to no smearing, with no zero-point, thermal or entropy terms and no spin–orbit coupling. They hold for this slab and coverage, and the slab's size wasn't varied for this case."], "reacting_bonds": {"mechanism_searched": "The reacting Si atom gains F, and the C atom from which it parts gains H.", "site_and_mechanism": "directly", "bonds_to_form": ["Si46–F100", "C64–H101"], "bonds_to_break": ["F100–H101", "Si46–C64"]}, "outcome": "One saddle was found on the path.", "values": [{"quantity": "barrier", "definition": "The energy of the saddle less that of the path's start.", "eV": {"r²SCAN+rVV10": 1.95, "CCSD(T) on a cluster": 2.32, "HSE06-D3(BJ)": 2.15, "rev-vdW-DF2": 1.84, "RPBE": 2.35, "ωB97M-V on a cluster": 2.12}, "agreement": "The slab's 3 methods with dispersion span 0.31 eV, or 16% of r²SCAN+rVV10's value.", "zero_point_term_to_add_eV": {"r²SCAN+rVV10": -0.06}}, {"quantity": "saddle's energy from the gas", "definition": "The energy of the saddle less that of the reactants apart. It's negative where the saddle lies below the gas's level.", "eV": {"r²SCAN+rVV10": 1.79, "CCSD(T) on a cluster": 2.21, "HSE06-D3(BJ)": 2.01, "rev-vdW-DF2": 1.7, "RPBE": 2.33, "ωB97M-V on a cluster": 2.0}, "agreement": "The slab's 3 methods with dispersion agree on the sign, and span 0.31 eV, or 17% of r²SCAN+rVV10's value. RPBE, without dispersion, has the same sign as r²SCAN+rVV10.", "zero_point_term_to_add_eV": {"r²SCAN+rVV10": -0.02}}, {"quantity": "reverse barrier", "definition": "The energy of the saddle less that of the path's end.", "eV": {"r²SCAN+rVV10": 3.33, "CCSD(T) on a cluster": 3.66, "HSE06-D3(BJ)": 3.39, "rev-vdW-DF2": 3.17, "RPBE": 3.92, "ωB97M-V on a cluster": 3.48}, "agreement": "The slab's 3 methods with dispersion span 0.22 eV, or 7% of r²SCAN+rVV10's value.", "zero_point_term_to_add_eV": {"r²SCAN+rVV10": -0.08}}, {"quantity": "adsorption energy", "definition": "The energy of the path's start less that of the reactants apart. It's negative where the gas binds, before it reacts. Only places near the reacting sites were searched.", "eV": {"r²SCAN+rVV10": -0.16, "CCSD(T) on a cluster": -0.11, "HSE06-D3(BJ)": -0.13, "rev-vdW-DF2": -0.13, "RPBE": -0.02, "ωB97M-V on a cluster": -0.12}, "agreement": "The slab's 3 methods with dispersion agree on the sign, and span 0.03 eV, or 19% of r²SCAN+rVV10's value.", "zero_point_term_to_add_eV": {"r²SCAN+rVV10": 0.04}}, {"quantity": "reaction energy", "definition": "The energy of the products apart less that of the reactants apart. It's negative where the step releases energy. The surface after was relaxed from this path's end, and may not be in its lowest form.", "eV": {"r²SCAN+rVV10": -1.43, "CCSD(T) on a cluster": -1.34, "HSE06-D3(BJ)": -1.26, "rev-vdW-DF2": -1.35, "RPBE": -1.65, "ωB97M-V on a cluster": -1.37}, "agreement": "The slab's 3 methods with dispersion agree on the sign, and span 0.17 eV, or 12% of r²SCAN+rVV10's value. RPBE, without dispersion, has the same sign as r²SCAN+rVV10.", "zero_point_term_to_add_eV": {"r²SCAN+rVV10": 0.03}}, {"quantity": "reaction energy before anything leaves", "definition": "The energy of the path's end less that of the reactants apart.", "eV": {"r²SCAN+rVV10": -1.54, "CCSD(T) on a cluster": -1.46, "HSE06-D3(BJ)": -1.38, "rev-vdW-DF2": -1.47, "RPBE": -1.58, "ωB97M-V on a cluster": -1.48}, "agreement": "The slab's 3 methods with dispersion agree on the sign, and span 0.16 eV, or 10% of r²SCAN+rVV10's value. RPBE, without dispersion, has the same sign as r²SCAN+rVV10.", "zero_point_term_to_add_eV": {"r²SCAN+rVV10": 0.05}}, {"quantity": "desorption energy of what leaves", "definition": "The energy of the products apart less that of the path's end. It includes the surface's relaxation afterwards, and no barrier to it was searched for.", "eV": {"r²SCAN+rVV10": 0.11, "CCSD(T) on a cluster": 0.12, "HSE06-D3(BJ)": 0.12, "rev-vdW-DF2": 0.11, "RPBE": -0.07, "ωB97M-V on a cluster": 0.11}, "agreement": "The slab's 3 methods with dispersion agree on the sign, and span 0.01 eV, or 9% of r²SCAN+rVV10's value. RPBE, without dispersion, has the opposite sign to r²SCAN+rVV10.", "zero_point_term_to_add_eV": {"r²SCAN+rVV10": -0.03}}], "rate_constants": {"about": "log₁₀ of rates in s⁻¹ over one saddle at one site, by harmonic transition-state theory. Each takes its method's energies, and r²SCAN+rVV10's quantum vibrations of the atoms that the zero-point terms cover, with those under 50 cm⁻¹ raised to that. The spread is that of the methods with dispersion. It isn't the whole error, since tunnelling, other paths, anharmonic motion and the other atoms' entropy are left out. None is given where a barrier is too low for the theory, or from a molecule that the method binds by under 3kT. They haven't been checked against measurements, and aren't rates of growth or etching.", "tables": [{"of": "From the gas over the saddle. It's for a free site and an ideal gas at 1 Torr, and holds while adsorbed molecules mostly desorb again. None is given where they would mostly fill the site.", "rates": [{"celsius": 25, "log10_per_second": {"r²SCAN+rVV10": -26.7, "CCSD(T) on a cluster": -33.8, "HSE06-D3(BJ)": -30.5, "rev-vdW-DF2": -25.3, "RPBE": -35.9, "ωB97M-V on a cluster": -30.3}, "spread_in_decades": 8.5}, {"celsius": 250, "log10_per_second": {"r²SCAN+rVV10": -13.9, "CCSD(T) on a cluster": -18.0, "HSE06-D3(BJ)": -16.1, "rev-vdW-DF2": -13.1, "RPBE": -19.2, "ωB97M-V on a cluster": -16.0}, "spread_in_decades": 4.9}, {"celsius": 600, "log10_per_second": {"r²SCAN+rVV10": -7.0, "CCSD(T) on a cluster": -9.5, "HSE06-D3(BJ)": -8.3, "rev-vdW-DF2": -6.6, "RPBE": -10.2, "ωB97M-V on a cluster": -8.3}, "spread_in_decades": 2.9}]}, {"of": "From the path's start over the saddle. The molecule can desorb instead, so this doesn't rank gases by how readily they react.", "rates": [{"celsius": 25, "log10_per_second": {"r²SCAN+rVV10": -20.1, "CCSD(T) on a cluster": null, "HSE06-D3(BJ)": -23.5, "rev-vdW-DF2": -18.2, "RPBE": null, "ωB97M-V on a cluster": null}}]}, {"of": "Backwards from the path's end over the saddle. The molecule can desorb instead, so this doesn't rank gases by how readily they react.", "rates": [{"celsius": 25, "log10_per_second": {"r²SCAN+rVV10": -44.2, "CCSD(T) on a cluster": -49.9, "HSE06-D3(BJ)": -45.2, "rev-vdW-DF2": -41.6, "RPBE": null, "ωB97M-V on a cluster": -46.8}, "spread_in_decades": 8.3}]}]}, "notes": ["A separate search over sites and conformers found no product of this equation alone that lies more than 0.05 eV below this path's."], "states": {"about": "All of these are r²SCAN+rVV10's, unless a key names another method. An atom's number is its place in the cell, and a bonded neighbour is any atom within about 1.3 times the sum of the covalent radii, which at a saddle can be a mere contact. Energies count from the surface before the step, with any arriving gas far away. An imaginary wavenumber is from DFT's curvature along a direction that the optimiser's model gave, so its size is roughly a lower limit. Stiff vibrations are the harmonic ones above 1300 cm⁻¹, of the atoms around the reacting bonds alone. A slab's gap and edges are those of the whole thin slab at its k-points, surface states and underside included, so they aren't the material's own. Those points omit Γ, so they can overstate even the slab's gap, and serve only to compare states. Where a molecule has no bound empty level, its LUMO is a state of its box. The dipole is the whole cell's, and is positive where its positive end is on top. Bader's charges are left out where their basins were doubtful, and on a slab with covalent bonds between like atoms, where their signs can mislead. Hirshfeld's are on another scale, and are usually several times smaller. ", "in_order": [{"state": "the surface before the step", "is": "a minimum", "lengths_Å": {"Si46–C64": 1.91}, "stiff_vibrations_per_cm": [1446, 1448, 3024, 3109, 3111], "bonded_neighbours_Å": {"Si46": "C64 1.91, Si37 2.36, Si45 2.36, Si43 2.36", "C64": "H66 1.09, H65 1.09, H67 1.09, Si46 1.91"}, "hirshfeld_charges_e": {"Si46": 0.1, "C64": -0.2}, "gap_eV": {"r²SCAN+rVV10": 1.38, "HSE06-D3(BJ)": 1.81}, "band_edges_from_the_vacuum_eV": {"r²SCAN+rVV10": {"highest_filled": -4.1, "lowest_empty": -2.71}, "HSE06-D3(BJ)": {"highest_filled": -4.37, "lowest_empty": -2.56}}, "dipole_e_Å": 0.59}, {"state": "the arriving gas", "is": "a molecule of HF", "lengths_Å": {"F100–H101": 0.92}, "stiff_vibrations_per_cm": [4055], "bonded_neighbours_Å": {"F100": "H101 0.92", "H101": "F100 0.92"}, "hirshfeld_charges_e": {"F100": -0.22, "H101": 0.22}, "homo_lumo_gap_eV": {"r²SCAN+rVV10": 9.72, "HSE06-D3(BJ)": 10.73}}, {"state": "the path's start", "is": "a minimum", "energy_eV": -0.16, "lengths_Å": {"Si46–F100": 4.92, "C64–H101": 2.2, "F100–H101": 0.93, "Si46–C64": 1.91}, "stiff_vibrations_per_cm": [1452, 1457, 3001, 3093, 3107, 3878], "bonded_neighbours_Å": {"Si46": "C64 1.91, Si43 2.35, Si45 2.35, Si37 2.35", "C64": "H65 1.09, H66 1.10, H67 1.10, Si46 1.91", "F100": "H101 0.93", "H101": "F100 0.93"}, "hirshfeld_charges_e": {"Si46": 0.1, "C64": -0.2, "F100": -0.22, "H101": 0.16}, "gap_eV": {"r²SCAN+rVV10": 1.38, "HSE06-D3(BJ)": 1.81}, "dipole_e_Å": 0.25}, {"state": "the saddle", "is": "a saddle", "energy_eV": 1.79, "lengths_Å": {"Si46–F100": 2.35, "C64–H101": 1.22, "F100–H101": 1.34, "Si46–C64": 2.29}, "angles_deg": {"H101–F100–Si46": 54, "C64–Si46–F100": 67, "F100–H101–C64": 168, "Si46–C64–H101": 56}, "imaginary_wavenumber_per_cm": 537, "stiff_vibrations_per_cm": [1347, 1392, 1442, 1715, 2992, 3147, 3220], "bonded_neighbours_Å": {"Si46": "H101 1.89, C64 2.29, Si37 2.34, Si45 2.34, Si43 2.37", "C64": "H65 1.08, H67 1.09, H66 1.10, H101 1.22, Si46 2.29", "F100": "none", "H101": "C64 1.22, Si46 1.89"}, "hirshfeld_charges_e": {"Si46": 0.17, "C64": -0.15, "F100": -0.22, "H101": 0.04}, "gap_eV": {"r²SCAN+rVV10": 1.36, "HSE06-D3(BJ)": 1.79}, "dipole_e_Å": 0.56}, {"state": "the path's end", "is": "a minimum", "energy_eV": -1.54, "lengths_Å": {"Si46–F100": 1.64, "C64–H101": 1.09, "F100–H101": 2.83, "Si46–C64": 4.64}, "bonded_neighbours_Å": {"Si46": "F100 1.64, Si37 2.35, Si45 2.35, Si43 2.35", "C64": "H66 1.09, H101 1.09, H65 1.09, H67 1.09", "F100": "Si46 1.64", "H101": "C64 1.09"}, "hirshfeld_charges_e": {"Si46": 0.17, "C64": -0.17, "F100": -0.18, "H101": 0.04}, "gap_eV": {"r²SCAN+rVV10": 1.38, "HSE06-D3(BJ)": 1.81}, "dipole_e_Å": 0.44}, {"state": "the surface after the step", "is": "a minimum", "lengths_Å": {"Si46–F100": 1.64}, "bonded_neighbours_Å": {"Si46": "F100 1.64, Si37 2.35, Si45 2.35, Si43 2.35", "F100": "Si46 1.64"}, "hirshfeld_charges_e": {"Si46": 0.16, "F100": -0.2}, "gap_eV": {"r²SCAN+rVV10": 1.37, "HSE06-D3(BJ)": 1.8}, "band_edges_from_the_vacuum_eV": {"r²SCAN+rVV10": {"highest_filled": -4.3, "lowest_empty": -2.92}, "HSE06-D3(BJ)": {"highest_filled": -4.58, "lowest_empty": -2.78}}, "dipole_e_Å": 0.46}, {"state": "the leaving gas", "is": "a molecule of CH₄", "lengths_Å": {"C64–H101": 1.09}, "bonded_neighbours_Å": {"C64": "H101 1.09, H65 1.09, H67 1.09, H66 1.09", "H101": "C64 1.09"}, "hirshfeld_charges_e": {"C64": -0.16, "H101": 0.04}, "homo_lumo_gap_eV": {"r²SCAN+rVV10": 9.67, "HSE06-D3(BJ)": 10.15}}]}, "structures": {"about": "Positions in Å of the reacting groups and the atoms that hold them, with the vacuum along +z. The minima and saddles are r²SCAN+rVV10's. The slab is periodic in its plane, so two bonded atoms may be printed a cell apart.", "the path's start": "Si37 5.77 5.55 13.76; Si43 1.91 5.55 13.75; Si45 3.84 2.21 13.76; Si46 3.84 4.44 14.52; C64 3.86 4.43 16.43; H65 2.85 4.32 16.84; H66 4.48 3.59 16.77; H67 4.28 5.38 16.79; F100 5.16 4.42 19.25; H101 4.64 4.45 18.49", "the saddle": "Si37 5.83 5.58 13.77; Si43 1.93 5.55 13.78; Si45 3.85 2.15 13.76; Si46 3.91 4.40 14.41; C64 3.48 4.91 16.61; H65 2.41 4.73 16.54; H66 3.81 4.68 17.63; H67 3.74 5.94 16.42; F100 5.42 3.40 15.91; H101 4.31 4.10 16.23", "the path's end": "Si37 5.78 5.56 13.75; Si43 1.91 5.55 13.75; Si45 3.85 2.20 13.74; Si46 3.85 4.43 14.46; C64 3.45 4.78 19.07; H65 2.50 4.90 18.55; H66 3.30 4.89 20.15; H67 4.15 5.54 18.73; F100 3.86 4.43 16.10; H101 3.86 3.80 18.86"}, "run_times": ["search for the step's paths with the learned potential PET-MAD and D3(BJ) (101 atoms): 1,288 s on 16 vCPUs (AMD EPYC).", "starts for a second search with the learned potential PET-MAD and D3(BJ) (101 atoms): 417 s on 8 vCPUs (AMD EPYC).", "searches for saddles and their ends with a learned potential, and not DFT (101 atoms): 101 s on one shared H100.", "single points on a second search's paths with the learned potential PET-MAD and D3(BJ) (101 atoms): 83 s on 4 vCPUs (AMD EPYC).", "search for the lowest product with the learned potential PET-MAD and D3(BJ) (101 atoms): 298 s on 16 vCPUs (AMD EPYC).", "first guesses at the step's saddles with the learned potential PET-MAD and D3(BJ) (101 atoms): 271 s on 16 vCPUs (Intel Xeon).", "relaxations with a learned potential, and not DFT (96 atoms): 16 s on one shared H100.", "checks of the proposed structures with the learned potential PET-MAD and D3(BJ) (101 atoms): 32 s on 8 vCPUs (AMD EPYC).", "single points of a molecule or a capped cluster in HSE06-D3(BJ), ωB97M-V, r²SCAN+rVV10, in a triple-zeta basis, in PySCF, 7 runs (2 to 19 atoms): 10 to 132 s each on 8 vCPUs (AMD EPYC).", "CCSD(T) of a molecule or a capped cluster in a triple-zeta basis, with MP2 in a quadruple-zeta one, in PySCF, 7 runs (2 to 19 atoms): 8 to 351 s each on 8 vCPUs (AMD EPYC)."]}